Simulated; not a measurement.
{"material": "amorphous HfAl₂O₅", "defect": "Al in place of Hf", "method": "These results are calculated by density functional theory, in the hybrid HSE06 unless a key names another functional. The film is modelled by 6 periodic cells, with no surface, which were chosen from 8 for a low energy and a wide gap. First the learned potential PET-MAD-S 1.6 quenched them from the melt at about 70 K/ps, with springs to keep hot anions from pairing. r²SCAN then aged each by keeping whichever of over 100 local disturbances lowered it, and r²SCAN+rVV10 relaxed it to zero stress. Plain r²SCAN then relaxed its atoms once more. Each site is a random Hf atom of a cell. The film only relaxes about the defect, and isn't melted or annealed with it, so an impurity that was there during growth may be bonded otherwise. Our plane-wave PAW DFT code relaxed each charge at fixed volume and spin, first in r²SCAN (500 eV) from distorted starts and from the neighbouring charges' structures, and then in HSE06 (450 eV) from the best of those, at the k-point (¼, ¼, ¼), with Γ too for the band edges. Spin–orbit coupling and zero-point motion are left out. Charged cells have Kumagai and Oba's correction, and vertical levels that of Gake et al., both in our own code, with the film's dielectric constants from perturbation theory in r²SCAN, at Γ in one to three of its cells.", "known_error": "In our tests, mostly on vacancies, H and main-group guests in oxides and nitrides, a site's thermodynamic level in HSE06 moved by 0.05 eV in VASP at the same structures (root mean square), by 0.2 in a cell four times as large, and by 0.2 with 60% more starts, which moved a mean of six sites by 0.1. Most hardly moved, and a few by 1 eV or more. Those starts moved HSE06's vertical levels by 0.4 eV, and formation energies in both HSE06 and r²SCAN by 0.2, apart from two sites in Si₃N₄. Where we compared them, HSE06's gaps of such cells lay from about 1.5 eV under measured ones (SiO₂ and AlN) to about 1 over (Nb₂O₅), so whether a level near an edge is in a real film's gap isn't settled.", "check_against_measurements": "In HSE06, eleven vertical levels in amorphous oxides were 0.9 eV from measured absorption, photoemission and detrapping energies (root mean square), which misses our bar of 0.6, though an absorption also has the attraction that these leave out. The error in a change was 1.2 eV, against 2.1 for predicting none. HSE06's thermodynamic levels in two silicate glasses failed against redox potentials in melts: under 80% of pairs were in order, and changes were worse than predicting none. A melt compensates each charge and these cells don't, and the errors follow the defect's charge, by about 1 eV for each unit.", "definitions": "A level is the Fermi level at which two relaxed charges are equal in energy, whatever barrier lies between them. A vertical level keeps the atoms of its first charge, and has no attraction between electron and hole. Each method's edges are its own highest filled and lowest empty levels of the same cell with nothing added. They can be tail states, and they and the film's own traps can lie on the miscoordinated atoms that a fast quench leaves. U is the level at which a charge gains an electron less that at which it loses one. It is given only at sites where every carrier is on or beside the defect, and the spin on the Al changes in both steps with no bond between anions made or broken, so its mean needn't be the difference of the mean levels. A carrier counts as spread if under about half of it lies in a sphere of 15 atoms' volume. So small a cell can't hold a shallow, hydrogen-like state. A state with no unpaired electron is spin-restricted. Each method has its own state of each charge, which is the lowest that it found, except that one with a spread carrier has to be 0.7 eV lower to count, and one with a carrier trapped elsewhere 0.5 eV. Charges that weren't tried can be lower, as the film itself can trap further carriers. A bond is any contact within 0.45 Å of the covalent radii's sum that no third atom bridges at over 80°. Formation energies have the Fermi level at the method's own valence edge, and exchange atoms with fcc Al and hcp Hf. They leave out what the glass itself gained, where undoing the defect shows a gain. If the Al held all the change, its formal valence would be the charge plus 4. An atom's spin or share is that in its Voronoi cell.", "charges_tried": ["0", "−1"], "site": "5 of 6", "place_angstrom": [6.82, 5.94, 7.63], "bonds_of_the_Hf_that_was_there_in_r2scan": "O at 2.03, O at 2.12, O at 2.13, O at 2.13, O at 2.18, O at 2.19, O at 2.36 Å", "the_host_cells_atoms_by_number_of_bonds_in_r2scan": {"Al": {"4": 15, "5": 12, "6": 1}, "Hf": {"5": 1, "6": 10, "7": 3}, "O": {"2": 6, "3": 56, "4": 8}}, "structure_before_relaxing_made_from_the_r2scan_host": {"lattice_angstrom": [[10.618, 0.159, -0.004], [0.159, 11.308, 0.23], [-0.005, 0.229, 10.898]], "positions_angstrom": {"Al1": [0.99, 9.96, 5.15], "Al2": [2.52, 11.26, 3.13], "Al3": [4.6, 9.72, 4.42], "Al4": [9.24, 10.96, 9.61], "Al5": [4.25, 2.27, 3.97], "Al6": [3.45, 5.4, 7.94], "Al7": [0.37, 10.29, 1.71], "Al8": [7.95, 9.86, 1.03], "Al9": [1.33, 5.86, 6.26], "Al10": [2.02, 4.98, 10.68], "Al11": [8.77, 0.58, 6.3], "Al12": [4.76, 6.37, 10.6], "Al13": [8.96, 1.45, 0.62], "Al14": [5.3, 5.09, 2.77], "Al15": [1.32, 0.73, 10.4], "Al16": [6.18, 1.04, 2.01], "Al17": [0.28, 8.64, 10.12], "Al18": [4.34, 3.21, 1.13], "Al19": [1.11, 1.17, 5.49], "Al20": [1.08, 3.37, 8.15], "Al21": [9.32, 8.65, 3.55], "Al22": [3.36, 9.65, 9.55], "Al23": [10.14, 5.83, 8.77], "Al24": [3.46, 7.29, 4.1], "Al25": [6.49, 0.38, 4.96], "Al26": [2.28, 7.64, 0.85], "Al27": [2.99, 8.5, 6.92], "Al28": [2.62, 1.19, 8.22], "Hf29": [7.99, 7.47, 10.2], "Hf30": [9.93, 8.75, 7.07], "Hf31": [9.13, 1.92, 3.62], "Hf32": [6.51, 9.34, 7.4], "Hf33": [1.32, 2.82, 2.35], "Hf34": [6.52, 7.05, 4.59], "Hf35": [5.72, 0.67, 9.84], "Hf36": [5.57, 2.73, 7.17], "Hf37": [8.48, 2.88, 8.6], "Hf38": [5.12, 9.12, 1.51], "Hf39": [1.18, 5.87, 3.1], "Hf40": [9.1, 4.32, 5.71], "Hf41": [8.8, 5.41, 2.33], "O42": [9.84, 7.03, 2.91], "O43": [-0.4, 8.75, 5.03], "O44": [10.76, 5.18, 5.09], "O45": [4.16, 9.29, 8.01], "O46": [4.97, 4.94, 0.99], "O47": [6.89, 5.74, 3.03], "O48": [3.45, 5.52, 9.72], "O49": [10.42, 11.64, 10.9], "O50": [6.49, 10.65, 1.79], "O51": [8.18, 5.79, 0.59], "O52": [8.33, 10.14, 6.82], "O53": [2.52, 7.51, 2.63], "O54": [5.89, 7.5, 6.52], "O55": [1.64, 2.17, 9.41], "O56": [6.76, 1.24, 6.45], "O57": [10.59, 6.75, 7.27], "O58": [5.05, 4.78, 7.62], "O59": [10.23, 1.65, 1.87], "O60": [4.64, 5.96, 4.13], "O61": [2.31, 4.28, 3.22], "O62": [3.49, 8.68, 5.24], "O63": [6.07, 6.77, 9.51], "O64": [2.81, 6.82, 7.22], "O65": [4.97, 3.37, 2.82], "O66": [10.62, 11.42, 5.97], "O67": [7.7, 8.43, 4.06], "O68": [5.77, 10.23, 5.6], "O69": [8.99, 0.97, 8.14], "O70": [7.84, 5.96, 5.76], "O71": [7.95, 7.96, 8.06], "O72": [8.13, 0.37, 4.42], "O73": [9.1, 2.97, 10.39], "O74": [4.14, 7.57, 0.55], "O75": [10.39, 9.83, 8.73], "O76": [0.83, 8.78, 0.91], "O77": [2.26, -0.05, 4.84], "O78": [2.14, 8.4, 9.92], "O79": [8.38, 5.52, 8.87], "O80": [8.55, 3.84, 3.77], "O81": [9.14, 2.3, 5.74], "O82": [1.06, 10.2, 3.36], "O83": [5.16, 8.28, 3.45], "O84": [6.88, 8.38, 0.8], "O85": [0.81, 4.68, 9.48], "O86": [9.29, 9.92, 2.24], "O87": [1.63, 1.9, 6.98], "O88": [1.64, 6.0, 0.91], "O89": [4.33, 1.43, 8.38], "O90": [7.76, 1.75, 1.97], "O91": [5.18, 1.71, 0.68], "O92": [10.57, 4.48, 2.12], "O93": [4.48, 10.43, 10.74], "O94": [1.75, 0.12, 1.15], "O95": [4.0, 10.35, 2.89], "O96": [7.82, 0.41, 10.65], "O97": [10.08, 7.26, 9.83], "O98": [0.55, 2.11, 4.11], "O99": [2.31, 11.07, 9.36], "O100": [10.04, 3.94, 7.63], "O101": [2.12, 4.47, 7.22], "O102": [8.93, 9.39, 10.57], "O103": [7.35, 3.9, 7.08], "O104": [2.63, 3.32, 0.68], "O105": [5.53, 1.03, 3.66], "O106": [4.38, 2.61, 5.63], "O107": [2.01, 6.57, 4.81], "O108": [2.95, 1.66, 2.95], "O109": [6.58, 10.49, 9.0], "O110": [6.56, 2.34, 9.05], "O111": [1.36, 9.09, 6.71], "Al112": [6.82, 5.94, 7.63]}}, "gap_in_hse06_ev": 5.74, "gap_in_r2scan_ev": 4.64, "levels": [{"charges": "0/−1", "above_valence_edge_in_hse06_ev": 1.24, "below_conduction_edge_in_hse06_ev": 4.5, "above_valence_edge_in_r2scan_ev": 0.54, "notes_on_hse06": ["Here a carrier lies mainly on the film's atoms beyond the defect's first neighbours at charge 0, in a trap that the film has anyway or that the defect made."]}], "states_in_hse06": [{"charge": "0", "unpaired_electrons": 1, "carriers": "some trapped elsewhere in the film", "lowest_of_the_charges_tried_at_fermi_levels": "below 1.24 eV", "formation_energy_in_r2scan_ev": 5.12, "bonds_of_the_added_Al": "O at 1.86, O at 1.88, O at 1.89, O at 1.93, O at 1.95 Å", "atoms_with_most_spin": [{"atom": "O71", "spin": 0.55, "from_the_added_atom_angstrom": 2.9, "bonds": "Hf at 2.16, Hf at 2.20, Hf at 2.24 Å"}, {"atom": "O79", "spin": 0.38, "from_the_added_atom_angstrom": 1.9, "bonds": "Al at 1.86, Al at 1.88, Hf at 2.26 Å"}], "other_minima": [{"uncorrected_energy_over_this_in_hse06_ev": 0.15, "unpaired_electrons": 1}], "unpaired_electrons_tried_in_either_method": [1], "starts": {"HSE06": 4, "r²SCAN": 13}, "largest_force_ev_per_angstrom": 0.038, "relaxed_positions_of_atoms_that_moved_over_0.15_angstrom": {"Hf37": [8.48, 2.69, 8.48], "O54": [6.06, 7.37, 6.66], "O63": [6.03, 7.0, 9.61], "O69": [9.03, 0.82, 8.1], "O70": [7.72, 5.79, 5.72], "O71": [8.16, 8.14, 8.14], "O79": [8.21, 5.99, 8.53], "O100": [9.98, 4.05, 7.71], "Al112": [6.79, 5.73, 7.36]}}, {"charge": "−1", "unpaired_electrons": 0, "lowest_of_the_charges_tried_at_fermi_levels": "above 1.24 eV", "formation_energy_in_r2scan_ev": 5.66, "correction_included_in_hse06_ev": 0.4, "bonds_of_the_added_Al": "O at 1.85, O at 1.88, O at 1.88, O at 1.92, O at 2.01 Å", "other_minima": [{"uncorrected_energy_over_this_in_hse06_ev": 0.11, "unpaired_electrons": 0}], "unpaired_electrons_tried_in_either_method": [0], "starts": {"HSE06": 2, "r²SCAN": 8}, "largest_force_ev_per_angstrom": 0.011, "relaxed_positions_of_atoms_that_moved_over_0.15_angstrom": {"Hf37": [8.45, 2.85, 8.45], "Hf41": [8.73, 5.51, 2.58], "O44": [10.88, 5.07, 5.11], "O47": [6.73, 5.78, 2.87], "O51": [8.34, 5.87, 0.73], "O54": [6.29, 7.15, 6.68], "O59": [10.25, 1.78, 1.8], "O62": [3.63, 8.62, 5.29], "O70": [8.23, 5.97, 4.93], "O71": [8.14, 8.22, 8.2], "O73": [9.05, 2.91, 10.24], "O79": [8.27, 5.68, 8.8], "O92": [10.55, 4.57, 2.25], "O103": [7.32, 4.11, 7.01], "Al112": [6.65, 5.77, 7.91]}}]}